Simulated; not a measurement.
{"series": "Cu in place of Zn at the dislocations of ZnO", "what_changes": "the dislocation", "about": "These values are gathered from the members' own records, and the series may have further members that aren't given here. A pair of members is compared in the methods that have both. The methods disagree on it if two put it in opposite orders, each by more than any stated margin, and it's otherwise too close to tell if one is within that margin. Signs are counted likewise. A percentage is null where the mean size is within the margin. Agreement between methods doesn't show that they're right.", "quantities": [{"quantity": "the binding energy at the best place found, with the Fermi level at mid-gap unless a note says otherwise, in eV (positive for attraction)", "methods_and_checks": ["Plane-wave PAW DFT, on periodic arrays of dislocations 1 to 4 nm apart. r²SCAN relaxed the structures, and the other methods are single points. This kind of calculation missed its small check against measurements. In Si, r²SCAN binds neutral O 44% and neutral B 90% more strongly than measured, and neutral Au 53% more weakly, though measurements average over sites. A weaker check of sites, mostly against images of nitride alloys, passed with 9 of 10: in eight cases in GaN, AlN and diamond (four from one experiment) r²SCAN puts the solute on the observed side of the core, as its size alone would, and in GaN it picks the dislocation that gathers more Al, but not the one that gathers more Mg. Binding energies in other hosts, and the charge levels, are unchecked."], "members": [{"member": "perfect basal screw dislocation (shuffle set)", "r²SCAN": 0.57, "HSE06": 0.51, "dielectric-dependent r²SCAN hybrid": 0.47}, {"member": "threading edge (a-type) dislocation (8 ring)", "r²SCAN": 0.87, "HSE06": 0.71, "dielectric-dependent r²SCAN hybrid": 0.66}, {"member": "threading screw (c-type) dislocation", "r²SCAN": 1.33, "HSE06": 1.23, "dielectric-dependent r²SCAN hybrid": 1.19}, {"member": "threading mixed (a+c) dislocation", "note": "Its record lists doubts.", "r²SCAN": 0.98, "HSE06": 0.86, "dielectric-dependent r²SCAN hybrid": 0.81}], "agreement": {"margin": 0.03, "all methods": {"on_each_member's_sign": {"agree": 4, "disagree": 0}, "on_each_pair's_order": {"agree": 6, "disagree": 0}}, "HSE06 against r²SCAN": {"on_each_member's_sign": {"agree": 4, "disagree": 0}, "on_each_pair's_order": {"agree": 6, "disagree": 0}, "mean_difference": -0.11, "mean_absolute_difference_as_percent_of_the_mean_size": 11.7, "mean_absolute_difference_in_changes_between_members_as_percent_of_their_mean_size": 13.4}, "dielectric-dependent r²SCAN hybrid against r²SCAN": {"on_each_member's_sign": {"agree": 4, "disagree": 0}, "on_each_pair's_order": {"agree": 6, "disagree": 0}, "mean_difference": -0.155, "mean_absolute_difference_as_percent_of_the_mean_size": 16.5, "mean_absolute_difference_in_changes_between_members_as_percent_of_their_mean_size": 15.1}}}]}